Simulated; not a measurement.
{"formula": "Ti3Bi2", "space_group": "R-3m", "property": "orbital make-up of the electronic states", "method": {"name": "r²SCAN, with Löwdin's projections of the states", "program": "our DFT code", "known_error": "In our tests on 61 crystals, our DFT code and VASP agreed within 0.05 eV on a centre and 1 point on a share nine times in ten, but another choice of orbitals often changes a share by 10 to 60% of itself, and typically moves a centre by 0.1 eV, or by 0.3 for an early metal's d and 0.7 for a metal's p."}, "notes": ["Our DFT code projects the states on free atoms' orbitals, made orthogonal by Löwdin's method, and our own script averages over energy, so counts and shares are approximate.", "A shell's centre is the mean energy of the middle 80% of its filled states, over all its element's atoms, and its marks are the means around their 10% and 90% points. Its count includes its share of the bonds, so a formally empty shell has one too.", "Energies are from the Fermi level, and states are counted down to −17 eV. A shell may have gaps between its marks, so its centre is a mean and needn't be a level. Weight in a distant band can pull a mark far out, and the centre too.", "Densities of states are of both spins, and are converged to about 5%, except beside narrow peaks and in dips. Those at the Fermi level are averaged over about 0.1 eV, so beside a steep edge they take in its tail.", "The rest of the states lies in shells that aren't named, such as most elements' outer s, or in no orbital, as between the atoms. Most metals' empty p shells aren't projected on, so their neighbours' counts and shares take in part of that weight.", "These states are calculated without spin–orbit coupling, which would split Bi 6p."], "caution": "The crystal's structure or ground state is in some doubt; see the notes after the results.", "structure": {"cell": {"a": 5.98, "c": 20.895}, "sites": [["Ti", "18h", 0.1644, 0.8356, 0.2196], ["Bi", "6c", 0, 0, 0.0991], ["Bi", "6c", 0, 0, 0.3332]], "relaxed_in": "r²SCAN", "starting_structure": "a calculated one, made by putting other elements into a structure from the Materials Project or the Crystallography Open Database and relaxing it with the learned potential PET-OMat"}, "values": {"filled_shells": {"Ti 3d": {"electrons_per_atom": 3.0, "centre_eV": -1.36, "lower_mark_eV": -3.7, "upper_mark_eV": -0.3}, "Bi 6s": {"electrons_per_atom": 1.7, "centre_eV": -11.41, "lower_mark_eV": -12.3, "upper_mark_eV": -8.4}, "Bi 6p": {"electrons_per_atom": 3.6, "centre_eV": -3.18, "lower_mark_eV": -5.0, "upper_mark_eV": -1.1}}, "states_at_the_fermi_level_per_eV_per_atom": 0.52, "mean_states_per_eV_per_atom_in_ranges_from_the_fermi_level": {"−1.5 to 0 eV": 0.93, "−0.3 to 0 eV": 0.74, "0 to 0.3 eV": 0.62, "0 to 1.5 eV": 0.88}, "shares_at_the_fermi_level_percent": {"Ti 3d": 81, "Bi 6p": 13, "Bi 6s": 1, "the rest": 5}, "states_at_the_fermi_level_per_eV_per_atom_of_its_element": {"Ti 3d": 0.71, "Bi 6s": 0.009, "Bi 6p": 0.17}}, "ground_state": {"method": "r²SCAN", "program": "our DFT code", "energy_above_hull_meV_per_atom": 20, "magnetic_order": "antiferromagnetic"}, "notes_on_the_results": {"notes": ["Within 1.5 eV of the Fermi level the density of states, per eV and atom and averaged over about 0.1 eV, is highest (1.55) at the upper end of that range. Within 1.5 eV of the Fermi level it is lowest (0.48) at the lower end of that range.", "The remaining notes are on the crystal's structure and ground state.", "Only some starts reach its moments, and DFT often gives such a metal moments that the real one lacks, so this one's may not be real.", "In its magnetic order, a distortion strains the crystal by up to 1.0% and shifts atoms by up to 0.08 Å, which is averaged out in the structure that is given."]}, "run_times": {"this_property": ["Our DFT code, r²SCAN single point with density of states (10 atoms, 7×7×7 k-mesh, 13×13×13 k-mesh for the density of states, spin-polarised): 4.7 min on 16 vCPUs (AMD EPYC)."]}}